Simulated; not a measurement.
{"formula": "TiSnO3", "space_group": "I4/m", "property": "Mössbauer parameters", "of": {"nucleus": "119Sn"}, "method": {"name": "r²SCAN+rVV10", "program": "dft", "known_error": "In our tests its isomer shifts missed 27 measured ones by 0.12 mm/s on average, and its splittings were typically a quarter off, and too large for tin(II)."}, "notes": ["The parameters are for atoms at rest. Velocities are for the γ ray of 23.87 keV. The splitting has the sign of eQVzz, for the excited level's tabulated quadrupole moment Q of −132 mb (Stone, IAEA, INDC(NDS)-0833, 2021).", "The isomer shift is against CaSnO₃ or SnO₂, from the density at the nucleus by a straight line that is fitted to the measured shifts of 27 sites. How well it ranks similar crystals hasn't been tested.", "Spin–orbit coupling is left out, which can move the gradients at and beside Sn. In our tests it moved some heavy elements' by next to nothing, and Bi's in Bi₂Se₃ by over half.", "The remaining notes are on the crystal's structure and ground state.", "The gap in r²SCAN+rVV10 is typically 20 to 30% too narrow, by our tests."], "structure": {"cell": {"a": 12.272, "c": 3.739}, "sites": [["Ti", "8h", 0.0366, 0.3563, 0], ["Sn", "8h", 0.3261, 0.3611, 0], ["O", "8h", 0.0541, 0.7581, 0], ["O", "8h", 0.1055, 0.5233, 0], ["O", "8h", 0.1697, 0.2898, 0]], "relaxed_in": "r²SCAN+rVV10", "starting_structure": "a guess, made by putting other elements into another crystal's structure, and relaxing or resizing it with learned potentials"}, "values": {"sites": {"Sn": {"isomer_shift_mm_per_s": 3.34, "quadrupole_splitting_mm_per_s": 2.14, "Vzz_1e21_V_per_m2": -25.3, "asymmetry": 0.33, "Vzz_axis": "at right angles to c"}}}, "ground_state": {"method": "r²SCAN+rVV10", "program": "dft", "energy_above_hull_meV_per_atom": 55, "magnetic_order": "none"}, "notes_on_the_results": {"notes": ["By Löwdin's projections, Sn's valence shell holds 1.71 s and 1.36 p electrons, of which the p orbital along the axis of Vzz holds 0.61 electrons, and the two across it 0.38 each on average. These counts move charge from anions to cations, so they compare only between sites with like neighbours, and to about 0.03 electron. In our tests such counts followed large changes of a gradient, but not always those of about 10%. In a few test crystals an s electron was worth about +3.6 mm/s of shift, and a p electron −0.4.", "The remaining notes are on the crystal's structure and ground state.", "Another structure of this formula, one from the Materials Project in space group R-3, lies 28 meV per atom below the crystal."]}, "run_times": {"this_property": ["r²SCAN+rVV10 single point with electric field gradients (20 atoms, 135 k-points): 10 s on 16 vCPUs (AMD EPYC).", "r²SCAN+rVV10 single point (20 atoms, 135 k-points): 12 s on 16 vCPUs (AMD EPYC).", "Together these used 5.9 vCPU-minutes."]}}